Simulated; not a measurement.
{"formula": "Sm2(CN2)NCl", "space_group": "Cmmm", "property": "relaxed structure and formation energy", "method": {"name": "r²SCAN", "program": "our DFT code", "known_error": "On compounds of trivalent lanthanides with 4f in the core in our tests, it missed measured volumes by 1.5% and five formation enthalpies by 0.1 eV per atom on average. Its competing phases and elements may have used any of our builds. Put on one zero, their energies agreed within 0.13 meV per atom in nine of ten, but about one magnetic run in fifty ended in another state."}, "notes": ["A learned potential took the relaxation's first steps, and DFT finished it. No distortion of lower symmetry was looked for, except any that an order of spins or orbitals brings, so the crystal may be unstable against one.", "The hull is built from a list of measured and predicted phases of these elements, in the same method. Most of those were relaxed by a learned potential and then loosely by DFT, which in a few left the potential's cell as it was.", "A label such as Sm1 counts that element's sites, in the structure's order.", "Our list of phases has no other structure of this formula, so none was compared.", "Sm is calculated as trivalent, with its 4f electrons held in the core, so their moment and levels are left out. Its PAW file is pslibrary's, regenerated with an added f projector that was set by agreement with VASP.", "Holding 4f in the core leaves false steps in formation energy from one lanthanide to the next. The energy above the hull mostly cancels these steps. A frozen 4f shell overstates the lanthanides' contraction. In our r²SCAN tests against measured cells, insulators' volumes were typically 2% too large with Pr or Nd and 1 to 2% too small with Dy to Tm, against 0.5% too large with Y, La or Lu. Sm's empty 4f level may really lie below the conduction band, and narrow the gap.", "The gap in r²SCAN is usually too narrow, unless a real 4f level lies inside it."], "structure": {"cell": {"a": 9.321, "b": 13.141, "c": 3.793}, "sites": [["Sm", "4g", 0.2124, 0, 0], ["Sm", "4j", 0, 0.3648, 0.5], ["C", "4e", 0.25, 0.25, 0], ["N", "4h", 0.3437, 0, 0.5], ["N", "8p", 0.1703, 0.324, 0], ["Cl", "4j", 0, 0.1229, 0.5]], "relaxed_in": "r²SCAN", "before_relaxation": {"source": "a guess, made by putting other elements into another crystal's structure, and relaxing or resizing it with learned potentials", "space_group": "Cmmm", "cell": {"a": 9.36, "b": 13.218, "c": 3.822}, "sites": [["Sm", "4g", 0.2152, 0, 0], ["Sm", "4j", 0, 0.3655, 0.5], ["C", "4e", 0.25, 0.25, 0], ["N", "4h", 0.3452, 0, 0.5], ["N", "8p", 0.1699, 0.3238, 0], ["Cl", "4j", 0, 0.1211, 0.5]]}}, "values": {"formation_energy_eV_per_atom": -1.556, "energy_above_hull_meV_per_atom": 0, "band_gap_eV": 2.0, "gap_is_direct": false, "least_direct_gap_eV": 2.76, "density_g_per_cm3": 5.58, "volume_Å3_per_atom": 16.59, "magnetic_order_without_4f_moments": "none", "dimensions_of_bonding": 3, "is_polar": false, "nearest_neighbours_Å": {"C–N": 1.22, "Sm–N": 2.26, "Sm–Cl": 3.18}, "neighbours": {"Sm1": "4 N (2 at 2.26 and 2 at 2.56 Å, the nearest two 114° apart) and 4 Cl at 3.18 Å", "Sm2": "6 N (2 at 2.30 and 4 at 2.53 Å) and 1 Cl at 3.18 Å", "C": "2 N at 1.22 Å (180° apart)", "N1": "4 Sm (2 at 2.26 and 2 at 2.30 Å)", "N2": "1 C at 1.22 Å and 3 Sm (2 at 2.53 and 1 at 2.56 Å)", "Cl": "5 Sm at 3.18 Å"}, "shortest_distances_of_other_pairs_Å": {"Sm–C": 3.3, "Sm–Sm": 3.55}, "lowest_mixture_of_other_formulas": [{"formula": "Sm2(CN2)3", "space_group": "C2/m", "share_of_atoms": 0.524, "formation_energy_eV_per_atom": -0.913, "structure_is_from": "the Materials Project"}, {"formula": "Sm2NCl3", "space_group": "Pbcn", "share_of_atoms": 0.286, "formation_energy_eV_per_atom": -2.456, "structure_is_by_analogy": true}, {"formula": "SmN", "space_group": "Fm-3m", "share_of_atoms": 0.191, "formation_energy_eV_per_atom": -1.745, "structure_is_from": "the Materials Project"}], "energy_above_that_mixture_meV_per_atom": -44}, "notes_on_the_results": {"notes": ["Through its 4 N and 4 Cl, Sm1 shares faces with 3 Sm, edges with 6 Sm, and corners with 4 Sm. Through its 6 N and 1 Cl, Sm2 shares edges with 7 Sm, and corners with 4 Sm. That count leaves out C.", "The formation energy is relative to rhombohedral Sm, graphite, N₂ molecules and Cl₂ molecules.", "The relaxed crystal is itself among the listed phases, one built by analogy with a form of Ce₂CN₃Cl.", "No moments survive from a start with parallel spins.", "The band gap is indirect, from the zone-boundary point k = (0, 0, 0.5) to the zone-boundary point k = (0, 1, 0). The least direct gap lies at the zone-boundary point k = (0, 1, 0). Here k is in the reciprocal axes of the conventional cell."]}, "run_times": {"relaxation_and_ground_state": ["The learned potential PET-OMat, first guess at the structure, which DFT may not use (14 atoms): 8 s on 4 vCPUs (Intel Xeon).", "Our DFT code, r²SCAN single point, 2 runs (14 atoms): 14 s (40 k-points, spin-polarised) and 26 s (168 k-points) on 4 vCPUs (Intel Xeon).", "Our DFT code, r²SCAN relaxation (14 atoms, 40 k-points, 6 steps): 18 s on 4 vCPUs (Intel Xeon).", "Our DFT code, r²SCAN single point with band energies (14 atoms, 40 k-points, bands at 89 k-points): 4 s on 16 vCPUs (AMD EPYC).", "Our DFT code, r²SCAN single point with band energies, 2 runs (14 atoms, 40 k-points): 12 s (bands at 14 k-points) and 20 s (bands at 37 k-points) on 4 vCPUs (Intel Xeon).", "Together these used 7.6 vCPU-minutes."]}}